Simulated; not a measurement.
{"formula": "ZrAuZn", "space_group": "P6_3/mmc", "property": "electric field gradients and quadrupole couplings", "method": {"name": "r²SCAN", "program": "dft", "known_error": "These runs use's own PAW data, which differ from the ground state's."}, "notes": ["The gradients are for atoms at rest. Vzz is the tensor's principal value of largest size. A coupling is the size of eQVzz/h, for the isotope's tabulated quadrupole moment Q (Stone, IAEA, INDC(NDS)-0833, 2021).", "Spin–orbit coupling is left out, which can move the gradients at and beside Au. In our tests it moved some heavy elements' by next to nothing, and Bi's in Bi₂Se₃ by over half."], "caution": "Some of these results are doubtful; see the notes after them.", "structure": {"cell": {"a": 4.566, "c": 5.822}, "sites": [["Zr", "2a", 0, 0, 0], ["Au", "2c", "1/3", "2/3", 0.25], ["Zn", "2d", "1/3", "2/3", 0.75]], "relaxed_in": "r²SCAN", "starting_structure": "a calculated one from the Alexandria database"}, "values": {"sites": {"Zr": {"Vzz_1e21_V_per_m2": -0.66, "asymmetry": 0.0, "isotope": "91Zr", "quadrupole_coupling_size_MHz": 2.79, "highest_NQR_line_MHz": 0.838}, "Au": {"Vzz_1e21_V_per_m2": 27.9, "asymmetry": 0.0, "Vzz_axis": "along c (towards a neighbouring Zn)", "isotope": "197Au", "quadrupole_coupling_size_MHz": 370, "highest_NQR_line_MHz": 185}, "Zn": {"Vzz_1e21_V_per_m2": 6.63, "asymmetry": 0.0, "isotope": "67Zn", "quadrupole_coupling_size_MHz": 19.6, "highest_NQR_line_MHz": 5.87}}}, "ground_state": {"method": "r²SCAN", "program": "dft", "energy_above_hull_meV_per_atom": 0, "magnetic_order": "none"}, "notes_on_the_results": {"notes": ["By Löwdin's projections in the DFT code, Au's d orbitals hold 9.60 electrons, and dxy + dx²−y² − (dxz + dyz)/2 − dz² is −0.05, with z along the axis of Vzz. These counts move charge from anions to cations, so they compare only between sites with like neighbours, and to about 0.03 electron. A positive imbalance makes Vzz more positive, but uneven p orbitals, which aren't counted, often outweigh it.", "The gradient at Au is less sure than the known error says. Those of linear gold(I) were 11 to 38% too small, and those of square-planar gold(III) up to 1.9 mm/s off, most of all where the measured one is near zero.", "At Zr and Zn, a coarser mesh of k-points may change the gradient by up to a quarter, or by 0.04 × 10²¹ V/m² where it is small."]}, "run_times": {"this_property": ["r²SCAN single point with electric field gradients (6 atoms, 4,536 k-points): 51 s on 4 vCPUs (Intel Xeon).", "r²SCAN single point with electric field gradients on a coarser k-mesh as a check (6 atoms, 2,156 k-points): 11 s on 4 vCPUs (Intel Xeon).", "r²SCAN single point (6 atoms, 1,089 k-points): 14 s on 4 vCPUs (AMD EPYC).", "Together these used 5.1 vCPU-minutes."]}}